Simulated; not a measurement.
{"formula": "Mg3PdAg2", "space_group": "P-3m1", "property": "electric field gradients and quadrupole couplings", "method": {"name": "r²SCAN", "program": "dft", "known_error": "In our tests on 74 crystals, 83 quadrupole couplings of various elements lay typically 10% from the measured ones, and within 25% four times in five, though small ones can be far off."}, "notes": ["The gradients are for atoms at rest. Vzz is the tensor's principal value of largest size. A coupling is the size of eQVzz/h, for the isotope's tabulated quadrupole moment Q (Stone, IAEA, INDC(NDS)-0833, 2021). A site's number counts its element's sites in the structure's order."], "caution": "Some of these results are doubtful; see the notes after them.", "values": {"sites": {"Mg1": {"Vzz_1e21_V_per_m2": 0.25, "asymmetry": 0.0, "Vzz_axis": "along c (towards a neighbouring Ag)", "isotope": "25Mg", "quadrupole_coupling_size_MHz": 1.23, "highest_NQR_line_MHz": 0.368}, "Mg2": {"Vzz_1e21_V_per_m2": 0.04, "asymmetry": 0.0, "Vzz_axis": "along c (along its bonds to Ag and Pd)", "isotope": "25Mg", "quadrupole_coupling_size_MHz": 0.211, "highest_NQR_line_MHz": 0.063}, "Mg3": {"Vzz_1e21_V_per_m2": -0.22, "asymmetry": 0.0, "Vzz_axis": "along c (along its bonds to Ag and Pd)", "isotope": "25Mg", "quadrupole_coupling_size_MHz": 1.07, "highest_NQR_line_MHz": 0.32}, "Pd": {"Vzz_1e21_V_per_m2": null}, "Ag1": {"Vzz_1e21_V_per_m2": 0.32, "asymmetry": 0.0}, "Ag2": {"Vzz_1e21_V_per_m2": null}, "Ag3": {"Vzz_1e21_V_per_m2": null}}}, "structure": {"cell": {"a": 4.603, "c": 11.259}, "sites": [["Mg", "2c", 0, 0, 0.2444], ["Mg", "2d", "1/3", "2/3", 0.0827], ["Mg", "2d", "1/3", "2/3", 0.5889], ["Pd", "2d", "1/3", "2/3", 0.8349], ["Ag", "1a", 0, 0, 0], ["Ag", "1b", 0, 0, 0.5], ["Ag", "2d", "1/3", "2/3", 0.332]], "relaxed_in": "r²SCAN", "starting_structure": "a calculated one from the Alexandria database"}, "ground_state": {"method": "r²SCAN", "program": "dft", "energy_above_hull_meV_per_atom": 5, "magnetic_order": "none"}, "notes_on_the_results": {"notes": ["In 10²¹ V/m², Vzz comes out as +0.03 (asymmetry 0.00) at Pd, +0.46 (asymmetry 0.00) at Ag2 and +0.17 (asymmetry 0.00) at Ag3. That isn't given as a value, since it changes much with the k-points.", "At Mg2, a coarser mesh of k-points changes the gradient by 31%.", "At Ag1, a coarser mesh of k-points may change the gradient by up to a quarter, or by 0.04 × 10²¹ V/m² where it is small.", "The remaining notes are on the crystal's structure and ground state.", "Another structure of this formula, one from Alexandria in space group P4/mmm, lies 5 meV per atom below the crystal."]}, "run_times": {"this_property": ["r²SCAN single point with electric field gradients, 2 runs (12 atoms): 7 s (605 k-points) and 11 s (1,125 k-points) on 16 vCPUs (AMD EPYC)."]}}